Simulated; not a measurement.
{"film": "hydrogenated amorphous silicon carbonitride (SiCN:H) with 39% H", "guest": "Zr", "method": "Plane-wave PAW DFT in our DFT code, at Γ, in fixed periodic cells with one added atom of the guest. Many starts were proposed by a learned potential, and r²SCAN found every structure here, with a cutoff of 330 eV, coarse grids and a held total spin. Energies are single points at those structures, with a free spin and the program's search for lower electronic states, in r²SCAN, r²SCAN+rVV10 and PBEsol at 570 eV, and in HSE06 and DD-PBE0 at 510 eV. (The cutoffs are smooth, and the program's warnings quote their upper ends, 10% higher.) Another method may prefer another site, spin or path than r²SCAN's. DD-PBE0 is PBE0 with 1/ε∞ of exact exchange, here 0.3. A full shell with a wide gap was tested for a magnetic state only in r²SCAN. There is no spin–orbit coupling, and no thermal or zero-point term. A cell's highest filled and lowest empty Kohn–Sham levels are given where they lie at the guest, shifted for its images, which can put them outside the gap.", "cells": "The film is modelled by 5 periodic cells, with no surface, which were chosen from 12 for a low energy and a wide gap. Each was built from chosen groups, with no dangling bond, by Wooten, Winer and Weaire's bond switching on our own rough springs, at a chosen 1.9 g/cm³, so its chemistry is assumed, and a deposited film has more defects. The learned potential PET-MAD-S 1.6 then relaxed each, with or without a brief anneal, and kept whichever of 50 or more local disturbances lowered it, and r²SCAN+rVV10 relaxed it to zero stress. This record uses 4 of them.", "check_against_measurements": "We found no measured energy of solution or charge level to check these against. Ten ions' bonds in silica, two silicate glasses and As₂Se₃ were a mean of 3.7% from those in X-ray absorption, and mostly too long, which missed our mark of 3%. The measured ions have compensating charges nearby, which these lack, and six are in a glass of another composition.", "known_errors": "Cells scatter by a median 0.14 eV, and in 10 trials another seed's first search moved the stablest energy by a mean of 0.15 eV (each about 6% of a typical one), and at worst by 0.65 eV. In cells four times as large, 9 energies at charge +1 moved by a mean of 0.02 eV (about 1%), 16 at +2 by 0.10 eV (2%), and 10 at higher charges by 0.25 eV (5%), and at worst by 0.53 eV. About a tenth of charged sites have a potential that is centred away from the guest, and can be further off. VASP's r²SCAN, at the same structures, differed from 21 energies of solution by a mean of 0.04 eV (1.5%). A search twice as hard found a site over 0.1 eV lower for 16 of 81 charges, and ended that much higher for 3. Real films have rarer and deeper sites, and other defects, than a few small cells do, and their density may differ.", "film_alone": {"atoms_in_a_cell": {"Si": 36, "N": 22, "C": 28, "H": 54}, "density_g_per_cm3": 1.89, "r²SCAN_permittivity_at_Γ_as_a_median_of_three_cells": {"static": 4.92, "optical": 3.31}, "gap_at_Γ_eV": {"r²SCAN": 4.04, "r²SCAN+rVV10": 3.95, "PBEsol": 3.52, "HSE06": 4.76, "DD-PBE0": 5.89}}, "definitions": "An energy of solution is that of moving one atom from its own crystal (hcp Zr, relaxed in each semilocal method on a dense mesh), or from the vacuum, to the lowest site found in a cell. Any electrons go to or from the middle of that method's gap. A real contact sets another Fermi level, and each eV higher adds the charge × 1 eV, so a negative energy needn't mean that the metal dissolves. A charge is the whole cell's, and needn't be the guest's oxidation state. Its images are corrected by Kumagai and Oba's scheme. Charges from 0 to +3 were tried. A learned potential relaxed over 100 starts in a cell, in its voids and its bonds, and at each charge r²SCAN relaxed the lowest few and some others. In cell 4 r²SCAN also started from low sites found there for Ba. The guest replaces no atom, so a slow reaction with the film could end lower. A charge has values only if r²SCAN leaves no loose electron, hole or spin in the film in at least half of the cells, though the film's own bonds may take up or give a pair of electrons. A level under 0 or over the gap lies in a band. Two of the film's atoms count as bonded up to 0.33 Å over their covalent radii's sum, unless both are Si, Ge, B or P and they share two or more N, O or C neighbours. A bond is listed as broken or made only if their distance also changes by over 0.5 Å, and a metal's contacts with metals, Si or Ge aren't listed.", "stablest_charge_at_mid-gap": {"r²SCAN": "0", "r²SCAN+rVV10": "0", "PBEsol": "0", "HSE06": "0", "DD-PBE0": "0"}, "its_mean_energy_of_solution_eV": {"from_its_crystal": {"r²SCAN": 0.08, "r²SCAN+rVV10": -0.03, "PBEsol": 0.26}, "from_the_free_atom": {"r²SCAN": -5.58, "r²SCAN+rVV10": -5.99, "PBEsol": -6.52, "HSE06": -5.43, "DD-PBE0": -5.39}}, "references'_moments_μB": {"the_free_atom": 4.0}, "mean_charge_levels_over_the_valence_edge_eV": {"r²SCAN": {"+3/+2": -0.54, "+2/+1": 0.79, "+1/0": 1.24}, "r²SCAN+rVV10": {"+3/+2": -0.53, "+2/+1": 0.78, "+1/0": 1.23}, "PBEsol": {"+3/+2": -0.61, "+2/+1": 0.67, "+1/0": 1.08}, "HSE06": {"+3/+2": 0.12, "+2/+1": 1.27, "+1/0": 1.83}, "DD-PBE0": {"+3/+2": 0.75, "+2/+1": 1.85, "+1/0": 2.46}}, "methods_agree_on": {"the_stablest_charge": true, "the_sign_from_its_crystal": false, "the_sign_from_the_free_atom": true}, "by_charge": {"0": {"mean_from_its_crystal_eV": {"r²SCAN": 0.08, "r²SCAN+rVV10": -0.03, "PBEsol": 0.26}, "mean_from_the_free_atom_eV": {"r²SCAN": -5.58, "r²SCAN+rVV10": -5.99, "PBEsol": -6.52, "HSE06": -5.43, "DD-PBE0": -5.39}, "r²SCAN_lowest_sites": {"cell 1": {"from_its_crystal_eV": 0.17, "film's_bonds_changed": {"broken": {"Si–C": 1, "Si–H": 1, "N–H": 1}, "made": {"Si–H": 1}}, "neighbours_Å": "H 1.87, N 2.23, C 2.23, N 2.45, N 2.46, N 2.58, Si 2.59", "guest's_Bader_charge_e": 2.04, "cell's_moment_μB": 0, "highest_filled_level": {"over_the_film's_valence_edge_eV": 0.99, "share_on_the_guest": 0.21}, "lowest_empty_level": {"over_the_film's_valence_edge_eV": 3.42, "share_on_the_guest": 0.53}}, "cell 2": {"from_its_crystal_eV": 0.41, "film's_bonds_changed": {"broken": {"N–H": 1, "C–H": 1}}, "neighbours_Å": "H 1.86, H 1.89, N 2.06, H 2.14, C 2.28, N 2.45, N 2.96", "guest's_Bader_charge_e": 2.17, "cell's_moment_μB": 0, "lowest_empty_level": {"over_the_film's_valence_edge_eV": 2.94, "share_on_the_guest": 0.47}, "atoms_within_3.6_Å_of_the_guest_xyz": "H -1.23 0.82 -1.12; H 0.84 1.23 -1.16; N 0.79 1.03 1.60; H 1.47 -1.55 -0.18; C -2.02 -0.05 1.07; N 0.04 -1.60 1.86; H 1.23 0.19 -2.31; Si 0.65 -0.19 2.83; N -1.53 -1.97 -1.59; Si 1.08 -2.61 0.89; Si -1.74 -1.74 1.88; Si -3.01 0.68 -0.28; H 2.61 1.75 -0.65; Si -1.86 1.26 2.36; H -0.32 3.31 -0.50; N 1.57 -0.47 -3.04"}, "cell 3": {"from_its_crystal_eV": -0.56, "film's_bonds_changed": {"broken": {"Si–N": 4, "N–H": 1}, "made": {"Si–H": 1, "Si–N": 2}}, "neighbours_Å": "N 2.09, N 2.18, N 2.24, H 2.40, N 2.47, N 2.49, Si 2.59", "guest's_Bader_charge_e": 2.21, "cell's_moment_μB": 0, "highest_filled_level": {"over_the_film's_valence_edge_eV": 0.91, "share_on_the_guest": 0.2}, "lowest_empty_level": {"over_the_film's_valence_edge_eV": 3.43, "share_on_the_guest": 0.48}}, "cell 4": {"from_its_crystal_eV": 0.31, "film's_bonds_changed": {"broken": {"N–H": 2}}, "neighbours_Å": "H 1.88, H 1.89, N 2.12, H 2.24, N 2.42, N 2.44, N 2.55", "guest's_Bader_charge_e": 2.33, "cell's_moment_μB": 0, "lowest_empty_level": {"over_the_film's_valence_edge_eV": 2.83, "share_on_the_guest": 0.5}}}}, "+1": {"mean_from_its_crystal_eV": {"r²SCAN+rVV10": 0.71, "PBEsol": 0.94}, "mean_from_the_free_atom_eV": {"r²SCAN": -4.81, "r²SCAN+rVV10": -5.25, "PBEsol": -5.85, "HSE06": -4.88, "DD-PBE0": -4.9}, "r²SCAN_lowest_sites": {"cell 1": {"from_its_crystal_eV": 0.71, "charge_correction_in_that_eV": 0.3, "film's_bonds_changed": {"broken": {"Si–C": 1, "Si–H": 1, "N–H": 1}, "made": {"Si–H": 2}}, "neighbours_Å": "H 1.98, N 2.16, H 2.21, C 2.29, N 2.46, N 2.49, N 2.58", "guest's_Bader_charge_e": 1.91, "cell's_moment_μB": 1.0, "guest's_Hirshfeld_moment_μB": 0.72, "highest_filled_level": {"over_the_film's_valence_edge_eV": 1.4, "share_on_the_guest": 0.56}, "lowest_empty_level": {"over_the_film's_valence_edge_eV": 2.75, "share_on_the_guest": 0.47}, "atoms_within_3.6_Å_of_the_guest_xyz": "H -1.22 0.67 -1.41; N 2.06 0.55 0.36; H -1.05 1.54 1.19; C -0.11 -1.55 -1.68; N 1.05 1.12 -1.92; N -2.33 -0.85 0.18; N 1.00 -1.62 1.74; H 0.98 -2.29 0.97; H -0.87 -0.17 2.60; H -2.14 -1.84 0.07; H 0.77 -2.21 -1.61; Si -2.54 -0.07 -1.37; Si 0.44 -0.23 -2.87; Si 2.42 -0.54 1.61; H 0.55 1.93 -2.28; Si 2.42 1.61 -0.94; C -1.79 -0.61 2.98; H 1.17 3.39 0.17"}, "cell 2": {"charge_correction_in_that_eV": 0.3, "film's_bonds_changed": {"broken": {"Si–C": 1, "C–H": 1}, "made": {"Si–N": 1}}, "neighbours_Å": "H 1.90, H 2.10, C 2.31, C 2.36, N 2.38, N 2.81", "guest's_Bader_charge_e": 1.86, "cell's_moment_μB": 1.0, "guest's_Hirshfeld_moment_μB": 0.68, "highest_filled_level": {"over_the_film's_valence_edge_eV": 1.37, "share_on_the_guest": 0.53}, "lowest_empty_level": {"over_the_film's_valence_edge_eV": 2.62, "share_on_the_guest": 0.49}}, "cell 3": {"from_its_crystal_eV": 0.53, "charge_correction_in_that_eV": 0.32, "film's_bonds_changed": {"broken": {"Si–N": 4, "N–H": 1}, "made": {"Si–H": 1, "Si–N": 2}}, "neighbours_Å": "N 2.05, N 2.14, N 2.21, H 2.26, N 2.45, N 2.52, Si 2.81", "guest's_Bader_charge_e": 2.3, "cell's_moment_μB": 1.0, "guest's_Hirshfeld_moment_μB": 0.26, "highest_filled_level": {"over_the_film's_valence_edge_eV": -0.34, "share_on_the_guest": 0.15}, "lowest_empty_level": {"over_the_film's_valence_edge_eV": 1.27, "share_on_the_guest": 0.27}, "atoms_within_3.6_Å_of_the_guest_xyz": "N 0.87 -1.76 0.59; N 0.57 1.25 1.65; N 0.41 -1.19 -1.82; H 2.07 0.92 -0.10; N -1.96 0.47 1.40; N -0.91 1.26 -1.98; Si -2.24 0.13 -1.69; H 1.40 -1.99 1.41; Si 1.31 -2.35 -0.96; Si 2.09 1.75 1.22; H 0.28 -1.23 2.73; Si -0.84 1.57 2.51; H -1.18 2.22 -1.79; H -2.06 -2.14 1.13; Si -2.14 -1.15 2.23; H 1.63 1.20 -2.71; Si 0.29 1.27 -3.35"}, "cell 4": {"from_its_crystal_eV": 0.88, "charge_correction_in_that_eV": 0.34, "film's_bonds_changed": {"broken": {"N–H": 1}, "made": {"Si–H": 1}}, "neighbours_Å": "H 1.93, H 2.08, N 2.12, H 2.18, H 2.27, N 2.32, N 2.42", "guest's_Bader_charge_e": 1.93, "cell's_moment_μB": 1.0, "guest's_Hirshfeld_moment_μB": 0.61, "highest_filled_level": {"over_the_film's_valence_edge_eV": 0.74, "share_on_the_guest": 0.45}, "lowest_empty_level": {"over_the_film's_valence_edge_eV": 2.08, "share_on_the_guest": 0.34}}}}, "+2": {"mean_from_its_crystal_eV": {"r²SCAN": 2.09, "r²SCAN+rVV10": 1.9, "PBEsol": 2.03}, "mean_from_the_free_atom_eV": {"r²SCAN": -3.58, "r²SCAN+rVV10": -4.05, "PBEsol": -4.76, "HSE06": -3.77, "DD-PBE0": -3.8}, "r²SCAN_lowest_sites": {"cell 1": {"from_its_crystal_eV": 1.57, "charge_correction_in_that_eV": 1.23, "film's_bonds_changed": {"broken": {"Si–C": 1, "Si–H": 1, "N–H": 1}, "made": {"Si–H": 2}}, "neighbours_Å": "H 1.98, N 2.13, H 2.16, C 2.17, N 2.45, N 2.48, N 2.48", "guest's_Bader_charge_e": 2.28, "cell's_moment_μB": 0, "lowest_empty_level": {"over_the_film's_valence_edge_eV": 0.92, "share_on_the_guest": 0.56}, "atoms_within_3.6_Å_of_the_guest_xyz": "H -1.23 0.75 -1.36; N 2.00 0.62 0.37; H -1.14 1.61 0.87; C -0.12 -1.41 -1.65; N 1.00 1.25 -1.85; N 0.98 -1.52 1.69; N -2.35 -0.77 0.19; H 0.81 -2.00 -1.57; H 1.08 -2.25 0.98; H -0.88 0.11 2.61; H -2.28 -1.78 0.06; Si 0.44 -0.06 -2.88; Si -2.59 0.04 -1.35; Si 2.43 -0.44 1.63; H 0.48 2.07 -2.18; Si 2.41 1.73 -0.91; C -1.77 -0.42 2.97"}, "cell 2": {"charge_correction_in_that_eV": 1.23, "film's_bonds_changed": {"broken": {"Si–C": 1, "C–H": 1}, "made": {"Si–N": 1}}, "neighbours_Å": "H 1.86, H 2.12, C 2.24, N 2.26, C 2.32, N 2.64, N 2.98", "guest's_Bader_charge_e": 2.21, "cell's_moment_μB": 0, "lowest_empty_level": {"over_the_film's_valence_edge_eV": 0.93, "share_on_the_guest": 0.53}, "atoms_within_3.6_Å_of_the_guest_xyz": "H 1.31 -0.96 0.92; H 0.84 1.53 1.21; C -1.66 1.20 0.92; N -0.02 -1.36 -1.81; C 1.09 1.12 -1.72; N -2.18 -1.49 -0.03; H -0.12 -1.79 2.07; Si -0.29 0.43 -2.72; Si -0.48 2.08 1.92; H 0.99 2.20 -1.58; N -1.81 0.98 -2.16; Si -1.18 -2.52 -1.08; Si -2.47 1.69 -0.68; H 2.36 -1.96 -0.37; H 1.96 -0.61 2.43; C -0.98 -1.76 2.76; Si -2.48 -1.80 1.69; Si 1.56 -1.92 -2.61"}, "cell 3": {"from_its_crystal_eV": 2.48, "charge_correction_in_that_eV": 1.22, "film's_bonds_changed": {"broken": {"Si–N": 4, "N–H": 1}, "made": {"Si–H": 1, "Si–N": 2}}, "neighbours_Å": "N 2.00, H 2.10, N 2.12, N 2.21, N 2.48, N 2.54", "guest's_Bader_charge_e": 2.39, "cell's_moment_μB": 0, "lowest_empty_level": {"over_the_film's_valence_edge_eV": 0.72, "share_on_the_guest": 0.28}}, "cell 4": {"from_its_crystal_eV": 2.18, "charge_correction_in_that_eV": 1.29, "film's_bonds_changed": {"broken": {"N–H": 1}}, "neighbours_Å": "H 1.90, N 2.01, H 2.10, H 2.22, N 2.28, N 2.31, H 2.35, C 2.72", "guest's_Bader_charge_e": 2.24, "cell's_moment_μB": 0, "lowest_empty_level": {"over_the_film's_valence_edge_eV": 0.43, "share_on_the_guest": 0.45}, "atoms_within_3.6_Å_of_the_guest_xyz": "H -0.41 0.17 -1.85; N 1.17 -1.60 -0.34; H 0.43 1.87 0.84; H -1.66 1.43 -0.36; N -0.87 -1.24 1.70; N -2.00 -0.98 -0.64; H 1.48 1.36 -1.22; H 2.50 -0.25 0.95; C 1.95 -0.14 1.88; C 2.07 0.66 -1.84; Si 1.06 1.44 2.22; Si 1.79 -1.21 -1.91; Si -2.87 0.51 -0.03; Si 0.81 -1.65 2.33; Si -1.84 -2.30 0.56; Si -1.38 -1.22 -2.47; Si -1.72 -0.04 2.90; Si 0.93 -3.26 0.13; C 0.42 -1.99 -2.84; H 3.10 0.81 -1.48; C -0.23 1.03 3.40"}}}, "+3": {"mean_from_its_crystal_eV": {"r²SCAN": 4.65, "r²SCAN+rVV10": 4.41, "PBEsol": 4.4}, "mean_from_the_free_atom_eV": {"r²SCAN": -1.02, "r²SCAN+rVV10": -1.54, "PBEsol": -2.39, "HSE06": -1.51, "DD-PBE0": -1.6}, "r²SCAN_lowest_sites": {"cell 1": {"from_its_crystal_eV": 5.08, "charge_correction_in_that_eV": 2.77, "film's_bonds_changed": {"broken": {"Si–C": 1}}, "neighbours_Å": "H 2.10, C 2.13, N 2.38, N 2.42, N 2.42, N 2.43", "guest's_Bader_charge_e": 2.14, "cell's_moment_μB": 1.0, "guest's_Hirshfeld_moment_μB": 0.38, "highest_filled_level": {"over_the_film's_valence_edge_eV": -1.92, "share_on_the_guest": 0.25}, "lowest_empty_level": {"over_the_film's_valence_edge_eV": -0.51, "share_on_the_guest": 0.31}, "atoms_within_3.6_Å_of_the_guest_xyz": "H -1.03 1.63 0.84; C -0.15 -1.32 -1.66; N -2.25 -0.75 0.18; N 1.08 -1.42 1.64; N 1.07 1.23 -1.79; H 0.78 -1.86 -1.35; N 2.14 0.99 0.57; H 1.24 -2.17 0.97; H -0.79 0.15 2.60; H -2.19 -1.76 0.07; Si -2.47 0.03 -1.38; Si 0.50 -0.03 -2.89; H 2.00 1.78 1.20; H 0.51 2.03 -2.09; Si 2.54 -0.35 1.67; Si 2.51 1.88 -1.00; C -1.68 -0.39 2.96; Si -3.08 -0.37 1.71"}, "cell 2": {"from_its_crystal_eV": 4.91, "charge_correction_in_that_eV": 2.84, "film's_bonds_changed": {"broken": {"Si–C": 1}, "made": {"Si–N": 1}}, "guest's_Bader_charge_e": 1.87, "cell's_moment_μB": 1.0, "guest's_Hirshfeld_moment_μB": 0.76, "highest_filled_level": {"over_the_film's_valence_edge_eV": -0.89, "share_on_the_guest": 0.61}, "lowest_empty_level": {"over_the_film's_valence_edge_eV": 0.14, "share_on_the_guest": 0.54}, "atoms_within_3.6_Å_of_the_guest_xyz": "H 1.00 1.59 0.95; C -1.50 1.38 0.69; H 1.63 1.28 -1.08; N 0.17 -1.13 -2.08; H 0.14 -1.64 1.79; N -2.01 -1.32 -0.32; Si -0.28 2.26 1.66; Si -0.99 -2.33 -1.38; C 1.41 1.41 -2.16; C -0.76 -1.53 2.42; Si -0.10 0.52 -2.93; Si -2.26 1.85 -0.96; N -1.60 1.18 -2.44; Si -2.32 -1.64 1.40; H 2.47 -0.48 2.20; N -0.28 -3.44 -0.24; H 2.69 -2.24 -0.72; H 1.24 2.50 -2.24"}, "cell 3": {"from_its_crystal_eV": 4.12, "charge_correction_in_that_eV": 2.84, "film's_bonds_changed": {"broken": {"Si–N": 1}, "made": {"Si–N": 2}}, "neighbours_Å": "H 2.06, N 2.07, N 2.23, N 2.39, N 2.42, N 2.54", "guest's_Bader_charge_e": 1.97, "cell's_moment_μB": 1.0, "guest's_Hirshfeld_moment_μB": 0.73, "highest_filled_level": {"over_the_film's_valence_edge_eV": -1.07, "share_on_the_guest": 0.62}, "lowest_empty_level": {"over_the_film's_valence_edge_eV": 0.36, "share_on_the_guest": 0.6}, "atoms_within_3.6_Å_of_the_guest_xyz": "H 2.02 0.38 0.10; N 0.57 0.50 1.92; N -1.01 -1.88 -0.65; N 1.03 -0.78 -2.01; N -1.27 0.30 -2.05; N -1.97 -0.37 1.56; Si 2.09 1.05 1.52; Si 0.49 -2.38 -1.42; H -1.36 -2.54 0.06; Si -0.91 0.72 2.70; Si -2.32 -1.03 -1.59; H 2.04 -0.72 -2.08; H -1.79 1.16 -2.18; Si 0.00 0.08 -3.27; H 1.50 -2.90 -0.48; H -2.38 2.40 0.36; H 0.24 -2.24 2.74; Si -3.49 0.28 0.74"}, "cell 4": {"from_its_crystal_eV": 4.49, "charge_correction_in_that_eV": 2.83, "film's_bonds_changed": "none", "neighbours_Å": "H 2.01, H 2.18, N 2.28, N 2.29, N 2.33, H 2.38, C 2.56, H 2.59", "guest's_Bader_charge_e": 1.98, "cell's_moment_μB": 1.0, "guest's_Hirshfeld_moment_μB": 0.66, "highest_filled_level": {"over_the_film's_valence_edge_eV": -1.4, "share_on_the_guest": 0.53}, "lowest_empty_level": {"over_the_film's_valence_edge_eV": -0.26, "share_on_the_guest": 0.52}, "atoms_within_3.6_Å_of_the_guest_xyz": "H 0.35 1.84 0.72; H -1.63 1.41 -0.35; N 1.43 -1.72 -0.41; N -1.94 -0.96 -0.75; N -0.98 -1.29 1.67; H 0.62 1.16 -1.98; C 1.79 -0.17 1.82; H 2.42 -0.15 0.93; C 1.61 0.67 -2.07; Si 0.88 1.42 2.17; H 2.31 -1.63 0.10; Si -2.88 0.51 -0.07; Si 0.67 -1.72 2.29; Si 1.70 -1.22 -2.07; H 2.30 1.20 -1.41; Si -1.87 -2.31 0.47; Si -1.56 -1.39 -2.56; Si -1.83 -0.09 2.87; Si 0.91 -3.37 0.07; C 0.26 -2.03 -2.84; C -0.36 0.99 3.39"}}}}, "doubts": ["Some of these results are doubtful; see the notes after them."], "notes_on_the_results": {"doubts": ["No lower charge than the stablest was tried.", "At charge +1, the cells' sites rank quite differently in PBEsol than in r²SCAN, so the mean there is probably too high, and its levels unsure.", "At charge +3 in cell 4, the film ends 0.07 eV lower in r²SCAN once the guest is taken out again, and that gain isn't counted."]}, "run_times": ["the guest's starting places, by geometry alone, 4 runs: 11 to 14 s each on 4 vCPUs (AMD EPYC 9755).", "relaxations with a learned potential, and not DFT, 32 runs (141 atoms): 4 to 29 s each on one shared H100.", "relaxations at each charge, in r²SCAN at the searches' cutoff, in our DFT code, 4 runs (141 atoms): 160 to 209 s each on one H100.", "single points in r²SCAN, then r²SCAN+rVV10, then PBEsol, with the search for lower states, in our DFT code, 20 runs (140 to 141 atoms): 51 to 225 s each on 8 vCPUs (AMD EPYC, AMD EPYC 9755).", "single points in HSE06, then DD-PBE0, with the search for lower states, in our DFT code, 4 runs (140 atoms): 12 to 20 s each on one H200.", "relaxations of the film with the guest taken out, in r²SCAN at the searches' cutoff, in our DFT code, 4 runs (140 atoms): 418 to 575 s each on 4 vCPUs (AMD EPYC 9755).", "single points in r²SCAN, with the search for lower states, in our DFT code, 4 runs (140 atoms): 132 to 269 s each on 8 vCPUs (AMD EPYC 9755).", "single points in HSE06, then DD-PBE0, with the search for lower states, in our DFT code, 16 runs (141 atoms): 25 to 49 s each on one H100.", "relaxations at each charge, in r²SCAN at the searches' cutoff, in our DFT code, 7 runs (141 atoms): 221 to 1,030 s each on 4 vCPUs (AMD EPYC 9755).", "the free atom in r²SCAN, in our DFT code (1 atoms): 1,480 s on 8 vCPUs (AMD EPYC 9755).", "the free atom in r²SCAN+rVV10, in our DFT code (1 atoms): 1,393 s on 8 vCPUs (AMD EPYC 9755).", "the free atom in PBEsol, in our DFT code (1 atoms): 1,204 s on 8 vCPUs (AMD EPYC 9755).", "the free atom in HSE06, in our DFT code (1 atoms): 2,988 s on 8 vCPUs (AMD EPYC 9755).", "the free atom in DD-PBE0, in our DFT code (1 atoms): 1,453 s on 8 vCPUs (AMD EPYC 9755).", "the guest's own crystal, relaxed in r²SCAN, in our DFT code (2 atoms): 22 s on 8 vCPUs (AMD EPYC 9755).", "the guest's own crystal, relaxed in r²SCAN+rVV10, in our DFT code (2 atoms): 23 s on 8 vCPUs (AMD EPYC 9755).", "the guest's own crystal, relaxed in PBEsol, in our DFT code (2 atoms): 19 s on 8 vCPUs (AMD EPYC 9755)."]}